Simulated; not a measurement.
{"formula": "Zn2Al3", "space_group": "C2/m", "property": "Bader charges", "method": {"name": "r²SCAN, with Bader's analysis of the density", "program": "our DFT code", "known_error": "In our tests on over 100 crystals, our DFT code's and VASP's mean charges of an element differed by 0.01 e in the median, and by about 0.3 e at most, in perchlorates, where our DFT code's match a calculation with all the electrons."}, "notes": ["Sites are numbered by element in the order of the structure's list, and are given only where an element's atoms differ by 0.05 e or more.", "A Bader charge is not an oxidation state: in a salt it's usually smaller, and in an alloy it also counts how the atoms share the space.", "Our own script averages the atoms' charges, and gives any maximum of the density on a bond between two like atoms of a non-metal or metalloid to those atoms.", "Electrons between the atoms, as in an electride, count as an atom's unless the density has a maximum there."], "structure": {"cell": {"a": 14.185, "b": 2.83, "c": 8.299, "beta": 109.71}, "sites": [["Zn", "4i", 0.1938, 0, 0.3625], ["Zn", "4i", 0.2867, 0, 0.1389], ["Al", "4i", 0.0235, 0, 0.7637], ["Al", "4i", 0.3976, 0, 0.9239], ["Al", "4i", 0.3998, 0, 0.4628]], "relaxed_in": "r²SCAN", "starting_structure": "a calculated one from the Alexandria database"}, "values": {"mean_charges_e": {"Zn": -0.44, "Al": 0.29}, "charges_of_unlike_sites_e": {"Zn1": -0.53, "Zn2": -0.36, "Al1": 0.24, "Al2": 0.32, "Al3": 0.32}, "mean_basin_volumes_Å3": {"Zn": 16.7, "Al": 15.0}}, "ground_state": {"method": "r²SCAN", "program": "our DFT code", "energy_above_hull_meV_per_atom": 59, "magnetic_order": "none"}, "run_times": {"this_property": ["Our DFT code, r²SCAN single point with Bader charges (10 atoms, 540 k-points): 12 s on 16 vCPUs (AMD EPYC)."]}}